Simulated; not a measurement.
{"step": "Al(N(CH3)2)3Cl* → Al(N(CH3)2)2Cl* + N(CH3)2*", "face": "θ-CuAl₂(001)", "about": "Part of a network of reactions for the thermal atomic layer deposition of CuAl2 on itself. The slab was cut from the crystal at rev-vdW-DF2's lattice (a = 6.044, c = 4.870 Å), and is 7.1 Å thick, with its lowest 55% of atoms held and Al outermost. In rev-vdW-DF2 it had the lowest surface energy of 29 endings of 9 low-index faces that aren't polar, each in its smallest cell, at chemical potentials midway between those of the film's equilibria with its two neighbouring solids. In rev-vdW-DF2's tests of this slab with Cl, CO and an adatom, a finer k-mesh than the energies' moved an energy of adsorption by up to 0.07 eV (5.8%), a wider cell (where the site was the same) by 0.02 eV (1.8%), and more held layers by 0.10 eV (8.0%), where the percentages are of those energies' mean size. The film is taken to be this form of the crystal, though it may grow in another, or be amorphous.", "method": "Plane-wave PAW DFT in our DFT code. rev-vdW-DF2 made the structures and vibrations, from starts that learned potentials proposed, and r²SCAN+rVV10, optB88-vdW and RPBE are single points on those structures. optB88-vdW is close kin to rev-vdW-DF2, so their agreement shows little, and RPBE has no dispersion, so it binds large fragments too weakly. A star marks what is adsorbed. Each fragment is alone in its cell on a clean face, where a film that grows is crowded and rough. Energies are electronic, with no zero-point energy unless they say so. The slab is Al80Cu30, with its lowest 60 atoms held, in a cell of 1.83 nm² by 25 Å, with a dipole correction. Its k-mesh is 2×2 shifted for structures and 3×3 for energies, which are extrapolated from a Gaussian smearing of 0.2 eV. Each energy had a search for lower electronic states. rev-vdW-DF2's also tested for a magnet, and the other methods have spin only where it found one. Wavenumbers are with the slab held still, so by the reduced mass the stretch of a bond to one of its atoms is too low, by up to about half where that atom is much the lighter. Reactants and products are each at their lowest found, and apart, from runs that aren't among those timed here. Atoms count as bonded within 1.22 times the sum of their covalent radii plus 0.1 Å, and hollows of different stacking aren't told apart.", "search": "The learned potential PET-MAD began 18 scans and 40 guesses with the bonds half made, and refined the lowest, which it also tried at 24 other places. Another learned potential climbed from 32 copies of the lowest tops. DFT tried 1 of the lowest paths, and a lower one may exist. Moves between sites and conformers are taken to be faster than the step. One calculator jumped between all these structures, which is the likely cause of any warning on its trajectory's energy.", "known_errors": ["Against 15 barriers of small molecules on Ru, Rh, Ir and NiAl, derived from measurements (three are those of functionals that match molecular beams, one of them RPBE), the mean absolute error was 0.41 eV (46% of the mean size) in rev-vdW-DF2, 0.50 (55%) in r²SCAN+rVV10, 0.35 (39%) in optB88-vdW and 0.16 (18%) in RPBE. On average rev-vdW-DF2 put the 7 from the gas 0.56 eV (77%) too low, the 5 splittings on the surface 0.29 eV (31%) too low and the 3 recombinations 0.28 eV (22%) too high. In rev-vdW-DF2, 29 differences between them of over 0.2 eV (0.87 on average) were 58% off, and 86% had the right sign. So rev-vdW-DF2 missed our pass mark (0.2 eV and 25%, with differences under 50% off and 85% right in sign). RPBE met it. Trends between faces are barely tested. No measured case had a halogen, a precursor or a large ligand, or was on Mo or a silicide.", "In all 26 whole reactions that were checked against tabulated enthalpies (of metal halides, carbonyls and RuO₄), all four methods put the way from the gaseous precursor to the film too far uphill, by a mean 1.6 to 1.9 eV a molecule (47% to 57% of the mean size). Their spread doesn't show this error, and how it's shared among the steps is unknown.", "A random 162 steps were searched again on PET-MAD alone, about three times as hard and from another seed. In rev-vdW-DF2 its top was over 0.1 eV lower (about 14% of a typical barrier) in 24, and that much higher in 11. Only 10 of the lower ones were converged saddles that lead to the products, and those were at most 0.5 eV lower.", "As a test of the program alone, VASP made r²SCAN+rVV10 single points on the same structures for 1099 steps of smaller fragments without spin. Its barriers differed from our DFT code's by a mean 0.004 eV (0.6% of their mean size), and by at most 0.03."], "outcome": "The top is a saddle that was converged on DFT's forces, with a negative curvature along its mode. DFT relaxations from its two sides gave the structures before and after it. Those could stop at 0.05 eV/Å, so either may be a shelf and no true minimum.", "top_above_the_reactants_eV": {"rev-vdW-DF2": 0.55, "r²SCAN+rVV10": 0.61, "optB88-vdW": 0.55, "RPBE": 0.51, "range": "0.10 eV, 18% of their mean size (0.06 eV without RPBE)"}, "reaction_energy_eV": {"rev-vdW-DF2": -0.09, "r²SCAN+rVV10": -0.27, "optB88-vdW": -0.04, "RPBE": -0.34, "range": "0.30 eV, 162% of their mean size (0.23 eV without RPBE)", "signs": "agree"}, "rates": {"about": "By transition-state theory, at kT/h over the highest in free energy of the top and the two sides, with no tunnelling, diffusion or count of equivalent paths. Where two fragments meet, a constant is per site, and is to be multiplied by both coverages. The adsorbate's atoms vibrate harmonically on a rigid slab, with imaginary modes and those under 50 cm⁻¹ raised to that, which understates the entropy of what is loosely bound.", "°C": [200, 300, 400], "forward": {"rev-vdW-DF2_zero_point_change_to_the_top_eV": -0.05, "rev-vdW-DF2_prefactor_over_the_top_at_300_°C_per_s": "2.9e+12", "log10_rate_constant_per_s": {"rev-vdW-DF2": [7.1, 8.1, 8.8], "r²SCAN+rVV10": [6.5, 7.5, 8.3], "optB88-vdW": [7.1, 8.1, 8.7], "RPBE": [7.6, 8.4, 9.1], "range": [1.1, 0.9, 0.8], "range_without_RPBE": [0.6, 0.6, 0.5]}}, "backward": {"rev-vdW-DF2_zero_point_change_to_the_top_eV": 0.01, "rev-vdW-DF2_prefactor_over_the_top_at_300_°C_per_s": "3.9e+11", "log10_rate_constant_per_s": {"rev-vdW-DF2": [4.7, 5.9, 6.7], "r²SCAN+rVV10": [2.1, 3.7, 4.9], "optB88-vdW": [5.2, 6.3, 7.1], "RPBE": [2.4, 4.0, 5.1], "range": [3.1, 2.6, 2.2], "range_without_RPBE": [3.1, 2.6, 2.2]}}}, "in_rev-vdW-DF2": {"apart": {"Al(N(CH3)2)3Cl*": "Al to 2 Al; N to 1 Al (×3)", "Al(N(CH3)2)2Cl*": "Al to 3 Al; N to 1 Al (×2)", "N(CH3)2*": "N to 2 Al"}, "along_the_path": {"before": {"eV_against_the_top_on_the_structures_mesh": -0.2, "parting_Al1–N24_Å": 2.05, "bonded": "Al to 2 Al; N to 1 Al (×3)"}, "top": {"eV_against_the_top_on_the_structures_mesh": 0.0, "parting_Al1–N24_Å": 2.91, "bonded": "Al to 2 Al; N to 1 Al (×3)"}, "after": {"eV_against_the_top_on_the_structures_mesh": -0.56, "parting_Al1–N24_Å": 5.12, "bonded": "Al to 3 Al; N to 1 Al (×2); N to 2 Al"}}, "at_the_top": {"bonds_to_the_slab_Å": {"Al1–Al(s)": [2.73, 2.83], "N6–Al(s)": [2.03], "N15–Al(s)": [1.99], "N24–Al(s)": [1.9]}, "own_bonds_Å": {"Al1–N6": 2.02, "C2–N6": 1.49, "N6–C7": 1.49, "Al1–N15": 1.97, "C11–N15": 1.48, "N15–C16": 1.48, "C20–N24": 1.47, "N24–C25": 1.46, "Al1–Cl29": 2.17}, "bader_charge_e": -1.62, "bader_charges_e": {"Al1": 1.82, "C2": 0.29, "N6": -1.47, "C7": 0.26, "C11": 0.29, "N15": -1.53, "C16": 0.29, "C20": 0.32, "N24": -1.35, "C25": 0.31, "Cl29": -0.81}, "work_function_eV": {"clean": 4.06, "with_it": 3.95}, "largest_move_of_a_slab_atom_Å": 0.65, "wavenumbers_cm-1": "31i 68 71 75 105 115 153 158 174 176 181 209 212 221 223 232 238 253 256 265 289 297 308 322 351 383 389 442 462 491 498 507 545 866 897 903 997 1015 1029 1063 1066 1073 1078 1093 1097 1112 1129 1134 1188 1200 1202 1374 1377 1377 1398 1401 1405 1406 1410 1415 1425 1426 1428 1429 1439 1446 1451 1455 1466 2746 2844 2860 2895 2898 2913 2915 2921 2948 2953 2965 2967 2967 2970 2988 3022 3042 3100", "structure_Å": "Al1 0.00 0.00 2.43; C2 -2.91 0.60 3.19; H3 -3.65 1.42 3.20; H4 -2.57 0.43 4.23; H5 -3.43 -0.29 2.83; N6 -1.77 0.97 2.32; C7 -1.41 2.36 2.72; H8 -2.22 3.07 2.45; H9 -1.25 2.41 3.81; H10 -0.49 2.70 2.22; C11 -1.70 -2.33 2.83; H12 -1.78 -2.05 3.90; H13 -1.81 -3.43 2.76; H14 -2.53 -1.88 2.27; N15 -0.39 -1.92 2.28; C16 0.62 -2.80 2.90; H17 0.32 -3.85 2.79; H18 0.73 -2.57 3.98; H19 1.59 -2.66 2.41; C20 3.57 -1.45 3.14; H21 4.65 -1.21 3.21; H22 3.15 -1.42 4.16; H23 3.50 -2.48 2.76; N24 2.86 -0.50 2.26; C25 3.21 0.84 2.71; H26 4.29 1.08 2.52; H27 2.60 1.61 2.20; H28 3.05 0.94 3.80; Cl29 0.46 0.30 4.53; Al(s) -0.26 -1.84 0.29; Al(s) 0.72 1.02 0.00; Al(s) -2.27 0.87 0.36; Al(s) 3.00 -0.86 0.40"}}, "notes": ["Whatever has over nine atoms other than H is in a wider cell than the rest. Each energy is taken against its own cell's clean slab."], "run_times": ["a search for a fragment's poses with the learned potential PET-MAD (139 atoms): 1,940 s on 16 vCPUs (Intel Xeon).", "a search for a step's saddles with the learned potential PET-MAD (139 atoms): 1,322 s on 16 vCPUs (Intel Xeon).", "rev-vdW-DF2 search for a saddle and its ends in our DFT code, with the learned potential PET-MAD choosing the steps (139 atoms): 797 s on 16 vCPUs (AMD EPYC).", "rev-vdW-DF2 relaxation of a slab in our DFT code (110 atoms): 31 s on 16 vCPUs (AMD EPYC).", "rev-vdW-DF2 single point on a slab in our DFT code, with a search for lower electronic states, 3 runs (110 to 139 atoms): 31 to 241 s each on 16 vCPUs (AMD EPYC).", "r²SCAN+rVV10 single point on a slab in our DFT code, with a search for lower electronic states, 2 runs (110 to 139 atoms): 165 to 187 s each on 16 vCPUs (AMD EPYC).", "optB88-vdW single point on a slab in our DFT code, with a search for lower electronic states, 2 runs (110 to 139 atoms): 66 to 105 s each on 16 vCPUs (AMD EPYC).", "RPBE single point on a slab in our DFT code, with a search for lower electronic states, 2 runs (110 to 139 atoms): 41 to 63 s each on 16 vCPUs (AMD EPYC).", "searches for saddles and their ends with a learned potential, and not DFT (139 atoms): 16 s on one shared H100.", "rev-vdW-DF2 force constants of an adsorbate by finite differences in our DFT code, 5 runs (139 atoms): 716 to 820 s each on 16 vCPUs (AMD EPYC)."]}